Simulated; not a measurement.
{"formula": "NaCuOsO5", "space_group": "C2/c", "property": "relaxed structure and formation energy", "method": {"name": "r²SCAN+U (U = 3 eV on Cu)", "program": "dft", "known_error": "On oxides, oxysalts and halides of mono- and divalent Cu in our tests, each left out of the fit of its elements' energies, it missed measured formation enthalpies by 0.02 eV per atom on average. Its competing phases and elements may have used any of our builds. Put on one zero, their energies agreed within 0.13 meV per atom in nine of ten, but about one magnetic run in fifty ended in another state."}, "notes": ["A learned potential took the relaxation's first steps, and DFT finished it. No distortion of lower symmetry was looked for, except any that an order of spins or orbitals brings, so the crystal may be unstable against one.", "The values with spin–orbit coupling rest on a further run, with no atom moved. All the others leave it out.", "The hull is built from a list of measured and predicted phases of these elements, in the same method. Most of those were relaxed by a learned potential and then loosely by DFT, which in a few left the potential's cell as it was.", "The energies of the metals with a U, and of O₂, F₂ and Cl₂, each have a shift that is fitted to measured formation enthalpies.", "A label such as O1 counts that element's sites, in the structure's order.", "The formation energy is relative to bcc Na, Cu's fitted energy, hcp Os and O₂'s fitted energy.", "Our list of phases has no other structure of this formula, so none was compared.", "Its two gaps alone don't show whether spin–orbit coupling has inverted the bands.", "r²SCAN+U puts Cu's and Ag's filled d levels too high, so such a compound's gap is typically 0.8 to 1.5 eV too narrow, and can close.", "With spin–orbit coupling a gap in r²SCAN+U is usually too narrow, unless the bands are inverted, so it needn't be nearer the real one than the gap without."], "caution": "Some of these results are doubtful; see the notes after them.", "structure": {"cell": {"a": 6.569, "b": 9.279, "c": 7.233, "beta": 113.28}, "sites": [["Na", "4e", 0, 0.3357, 0.25], ["Cu", "4e", 0, 0.6923, 0.25], ["Os", "4a", 0, 0, 0], ["O", "4e", 0, 0.0718, 0.25], ["O", "8f", 0.1096, 0.1757, 0.6114], ["O", "8f", 0.2172, 0.4369, 0.9303]], "relaxed_in": "r²SCAN+U (U = 3 eV on Cu)", "before_relaxation": {"source": "a calculated one from the Alexandria database", "space_group": "C2/c", "cell": {"a": 6.648, "b": 9.338, "c": 7.332, "beta": 113.45}, "sites": [["Na", "4e", 0, 0.3345, 0.25], ["Cu", "4e", 0, 0.6905, 0.25], ["Os", "4a", 0, 0, 0], ["O", "4e", 0, 0.0713, 0.25], ["O", "8f", 0.1053, 0.1792, 0.6106], ["O", "8f", 0.2131, 0.4386, 0.9265]]}}, "values": {"formation_energy_eV_per_atom": -1.185, "energy_above_hull_meV_per_atom": 104, "band_gap_eV": 0.31, "gap_is_direct": false, "least_direct_gap_eV": 0.34, "density_g_per_cm3": 5.85, "volume_Å3_per_atom": 12.65, "magnetic_order": "none", "formation_energy_with_spin_orbit_eV_per_atom": -1.186, "band_gap_with_spin_orbit_eV": 0.16, "least_direct_gap_with_spin_orbit_eV": 0.16, "dimensions_of_bonding": 3, "is_polar": false, "nearest_neighbours_Å": {"Os–O": 1.82, "Cu–O": 1.9, "Na–O": 2.36}, "neighbours": {"Na": "7 O at 2.36 to 2.84 Å [2 more O at 3.30 Å]", "Cu": "4 O (2 at 1.90 and 2 at 1.92 Å) [CuO₄ tetrahedron, angles 100 to 115°]", "Os": "6 O (2 at 1.82, 2 at 1.83 and 2 at 1.93 Å) [OsO₆ octahedron]", "O1": "2 Os at 1.93 Å (140° apart) and 1 Na at 2.45 Å", "O2": "1 Os at 1.83 Å, 1 Cu at 1.90 Å (Os–O–Cu 130°) and 2 Na at 2.36 and 2.84 Å", "O3": "1 Os at 1.82 Å, 1 Cu at 1.92 Å (Os–O–Cu 142°) and 1 Na at 2.59 Å"}, "shortest_distances_of_other_pairs_Å": {"Na–Cu": 3.31, "Cu–Os": 3.38, "Na–Os": 3.42, "Os–Os": 3.62, "Cu–Cu": 3.95}, "lowest_mixture_of_other_formulas": [{"formula": "NaOsO4", "space_group": "I4_1/a", "share_of_atoms": 0.75, "formation_energy_eV_per_atom": -1.448, "structure_is_by_analogy": true}, {"formula": "CuO", "space_group": "C2/c", "share_of_atoms": 0.25, "formation_energy_eV_per_atom": -0.813, "structure_is_from": "the Materials Project"}], "energy_above_that_mixture_meV_per_atom": 104}, "notes_on_the_results": {"notes": ["With a gap as narrow as this crystal's, r²SCAN+U can put the wrong valley lowest, as it does in Ge.", "Through its 7 O, Na shares edges with 2 Na, 1 Cu and 4 Os, and corners with 4 Cu. Through its 4 O, Cu shares an edge with 1 Na, and corners with 4 Na and 4 Os. Through its 6 O, Os shares edges with 4 Na, and corners with 4 Cu and 2 Os (Os–O–Os 140°).", "No lower state came from starting with parallel or opposed spins.", "Occupations of the d shells' natural orbitals, out of 1 for each spin, with U = 3 eV on Cu: Cu, 0.99, 0.97, 0.95 × 2, 0.88 in both spins.", "The band gap is indirect, from Γ to the zone-boundary point k = (0.5, 0.5, 0). The least direct gap lies at Γ. Here k is in the reciprocal axes of the conventional cell."]}, "run_times": {"relaxation_and_ground_state": ["The learned potential PET-MAD, first guess at the structure, which DFT may not use (16 atoms): 15 s on 4 vCPUs (Intel Xeon).", "r²SCAN+U single point, 8 runs (16 atoms): from 8 s (63 k-points, light settings) to 37 s (48 k-points, spin-polarised) on 4 vCPUs, summing to 2.4 min.", "r²SCAN+U single point, 8 runs: from 10 s to 30 s (both of those: 32 atoms, 32 k-points, spin-polarised, light settings) on 16 vCPUs, summing to 2.7 min.", "r²SCAN+U relaxation (16 atoms, 192 k-points, 8 steps): 15 s on 16 vCPUs (AMD EPYC).", "r²SCAN+U single point with band energies, 2 runs (16 atoms, 192 k-points): 9 s (bands at 188 k-points) and 10 s (bands at 28 k-points) on 16 vCPUs.", "r²SCAN+U+SOC single point with band energies, 2 runs (16 atoms, 63 k-points): 17 s (bands at 10 k-points) and 29 s (with a search for the band edges over many further k-points) on 16 vCPUs (Intel Xeon).", "Together these used 75 vCPU-minutes."]}}